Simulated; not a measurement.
{"formula": "Na2ZnGe2Se6", "space_group": "I4/mcm", "property": "band gap under pressure", "method": {"name": "r²SCAN+rVV10, from cells of slightly less and more volume with the shape and atoms relaxed, at 0 K", "program": "dft", "known_error": "In our tests of r²SCAN on nine mostly stiff crystals without moments, the gap's dE/d ln V was on average 1.0 eV from the measured one and its dE/dP 7 meV per GPa, though a soft crystal's error per GPa can be many times that."}, "notes": ["The remaining notes are on the crystal's structure and ground state.", "The gap in r²SCAN+rVV10 is typically 20 to 30% too narrow, by our tests."], "structure": {"cell": {"a": 7.745, "c": 18.72}, "sites": [["Na", "8f", 0, 0, 0.1163], ["Zn", "4b", 0, 0.5, 0.25], ["Ge", "8g", 0, 0.5, 0.0857], ["Se", "8h", 0.164, 0.664, 0], ["Se", "16l", 0.1691, 0.6691, 0.3379]], "relaxed_in": "r²SCAN+rVV10", "starting_structure": "a measured one from the Crystallography Open Database"}, "values": {"gap_slope_with_pressure_meV_per_GPa": -102, "gap_slope_with_log_volume_eV": 2.18, "least_direct_gap_slope_with_log_volume_eV": 2.05, "hydrostatic_bulk_modulus_GPa": 21.3}, "ground_state": {"method": "r²SCAN+rVV10", "program": "dft", "energy_above_hull_meV_per_atom": 8, "band_gap_eV": 1.62, "magnetic_order": "none"}, "notes_on_the_results": {"notes": ["With 2% less and more volume (steps of 0.02 in ln V), and the shape and atoms relaxed, the pressure changes by +0.44 and −0.41 GPa, which is a bulk modulus of 21.3 GPa. Each 1% of volume changes a by 0.41% and c by 0.18%.", "The r²SCAN+rVV10 gap changes by −45 meV when squeezed and by +42 meV when stretched, so dE/d ln V is 2.18 eV and dE/dP is −102.3 meV per GPa.", "The least direct gap changes by −43 meV when squeezed and by +39 meV when stretched, so its dE/d ln V is 2.05 eV and its dE/dP is −96.2 meV per GPa."]}, "run_times": {"this_property": ["r²SCAN+rVV10 relaxation in a fixed cell, 5 runs (22 atoms, 75 k-points): from 14 s (1 step) to 29 s (5 steps) on 16 vCPUs (AMD EPYC), summing to 1.8 min.", "r²SCAN+rVV10 single point with band energies, 3 runs (22 atoms, bands at 17 k-points): from 9 s (3×3×3 k-mesh) to 11 s (16 k-points) on 16 vCPUs (AMD EPYC), summing to 29 s.", "Together these used 36 vCPU-minutes."]}}